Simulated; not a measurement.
{"formula": "Ca2Pd17", "space_group": "R-3m", "property": "orbital make-up of the electronic states", "method": {"name": "r²SCAN, with Löwdin's projections of the states", "program": "our DFT code", "known_error": "In our tests on 61 crystals, our DFT code and VASP agreed within 0.05 eV on a centre and 1 point on a share nine times in ten, but another choice of orbitals often changes a share by 10 to 60% of itself, and typically moves a centre by 0.1 eV, or by 0.3 for an early metal's d and 0.7 for a metal's p."}, "notes": ["Our DFT code projects the states on free atoms' orbitals, made orthogonal by Löwdin's method, and our own script averages over energy, so counts and shares are approximate.", "A shell's centre is the mean energy of the middle 80% of its filled states, over all its element's atoms, and its marks are the means around their 10% and 90% points. Its count includes its share of the bonds, so a formally empty shell has one too.", "Energies are from the Fermi level, and states are counted down to −12 eV. A shell may have gaps between its marks, so its centre is a mean and needn't be a level. Weight in a distant band can pull a mark far out, and the centre too.", "Densities of states are of both spins, and are converged to about 5%, except beside narrow peaks and in dips. Those at the Fermi level are averaged over about 0.1 eV, so beside a steep edge they take in its tail.", "The rest of the states lies in shells that aren't named, such as most elements' outer s, or in no orbital, as between the atoms. Most metals' empty p shells aren't projected on, so their neighbours' counts and shares take in part of that weight.", "The empty d shell of Ca is projected on for the shares, and not for the counts.", "The d shell of Ca is wide enough to take in part of the neighbours' states, so its weight at the Fermi level can be too high."], "values": {"filled_shells": {"Pd 4d": {"electrons_per_atom": 9.3, "centre_eV": -2.48, "lower_mark_eV": -4.5, "upper_mark_eV": -0.6}}, "states_at_the_fermi_level_per_eV_per_atom": 1.14, "mean_states_per_eV_per_atom_in_ranges_from_the_fermi_level": {"−1.5 to 0 eV": 1.77, "−0.3 to 0 eV": 1.27, "0 to 0.3 eV": 0.95, "0 to 1.5 eV": 0.4}, "shares_at_the_fermi_level_percent": {"Pd 4d": 91, "Ca 3d": 1, "the rest": 8}, "states_at_the_fermi_level_per_eV_per_atom_of_its_element": {"Ca 3d": 0.1, "Pd 4d": 1.16}}, "structure": {"cell": {"a": 9.094, "c": 13.39}, "sites": [["Ca", "6c", 0, 0, 0.3366], ["Pd", "6c", 0, 0, 0.0996], ["Pd", "9d", 0.5, 0, 0.5], ["Pd", "18f", 0.3023, 0, 0], ["Pd", "18h", 0.1646, 0.8354, 0.488]], "relaxed_in": "r²SCAN", "starting_structure": "a calculated one from the Alexandria database"}, "ground_state": {"method": "r²SCAN", "program": "our DFT code", "energy_above_hull_meV_per_atom": 33, "magnetic_order": "none"}, "notes_on_the_results": {"notes": ["Within 1.5 eV of the Fermi level the density of states, per eV and atom and averaged over about 0.1 eV, is highest (2.31) at −0.90 eV. Within 1.5 eV of the Fermi level it is lowest (0.20) at +0.70 eV."]}, "run_times": {"this_property": ["Our DFT code, r²SCAN single point with density of states, 2 runs (19 atoms, 6×6×6 k-mesh, 10×10×10 k-mesh for the density of states): 68 to 77 s each on 16 vCPUs (Intel Xeon).", "Of these, the runs added for the analysis of the shells (methods run: r²SCAN) used 18 vCPU-minutes.", "Of these, the runs added for the analysis of the Fermi level (methods run: r²SCAN) used 21 vCPU-minutes.", "A calculation may also rest on runs that weren't added for it."]}}